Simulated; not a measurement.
{"formula": "BaPtAuZn2", "space_group": "I4mm", "property": "relaxed structure and formation energy", "method": {"name": "r²SCAN", "program": "our DFT code", "known_error": "On alloys and other crystals with few anions or none in our tests, it missed measured formation enthalpies by 0.05 eV per atom and volumes by 1.5% on average. Its competing phases and elements may have used any of our builds. Put on one zero, their energies agreed within 0.13 meV per atom in nine of ten, but about one magnetic run in fifty ended in another state."}, "notes": ["A learned potential took the relaxation's first steps, and DFT finished it. No distortion of lower symmetry was looked for, except any that an order of spins or orbitals brings, so the crystal may be unstable against one.", "The values with spin–orbit coupling rest on a further run, with no atom moved. All the others leave it out. In our tests on six compounds, our DFT code and VASP differed by 0.01 eV per atom on average in the coupling's effect on the formation energy.", "The hull is built from a list of measured and predicted phases of these elements, in the same method. Most of those were relaxed by a learned potential and then loosely by DFT, which in a few left the potential's cell as it was.", "In our tests the cohesive energies of 22 transition metals missed by 0.4 eV per atom on average, and a compound carries its elements' errors in proportion.", "The states at the Fermi level are averaged over about 0.1 eV.", "The formation energy is relative to bcc Ba, fcc Pt, fcc Au and hcp Zn.", "Our list of phases has no other structure of this formula, so none was compared."], "structure": {"cell": {"a": 4.456, "c": 11.04}, "sites": [["Ba", "2a", 0, 0, 0], ["Pt", "2a", 0, 0, 0.3692], ["Au", "2a", 0, 0, 0.6236], ["Zn", "4b", 0, 0.5, 0.257]], "relaxed_in": "r²SCAN", "before_relaxation": {"source": "a calculated one from the Open Quantum Materials Database", "space_group": "I4mm", "cell": {"a": 4.466, "c": 11.34}, "sites": [["Ba", "2a", 0, 0, 0], ["Pt", "2a", 0, 0, 0.3732], ["Au", "2a", 0, 0, 0.6228], ["Zn", "4b", 0, 0.5, 0.2585]]}}, "values": {"formation_energy_eV_per_atom": -0.627, "energy_above_hull_meV_per_atom": 33, "cohesive_energy_eV_per_atom": 3.44, "band_gap_eV": 0.0, "states_at_fermi_level_per_eV_per_atom": 0.43, "unenhanced_sommerfeld_coefficient_mJ_per_K2_per_mol_of_atoms": 1.0, "density_g_per_cm3": 10.0, "volume_Å3_per_atom": 21.92, "magnetic_order": "none", "formation_energy_with_spin_orbit_eV_per_atom": -0.613, "band_gap_with_spin_orbit_eV": 0.0, "states_at_fermi_level_with_spin_orbit_per_eV_per_atom": 0.42, "dimensions_of_bonding": 3, "is_polar": true, "nearest_neighbours_Å": {"Pt–Zn": 2.55, "Au–Zn": 2.67, "Ba–Au": 3.43}, "neighbours": {"Ba": "4 Au at 3.43 Å, 4 Pt at 3.47 Å and 8 Zn (4 at 3.49 and 4 at 3.61 Å)", "Pt": "4 Zn at 2.55 Å, 1 Au at 2.81 Å and 4 Ba at 3.47 Å", "Au": "4 Zn at 2.67 Å, 1 Pt at 2.81 Å and 4 Ba at 3.43 Å", "Zn": "2 Pt at 2.55 Å, 2 Au at 2.67 Å, 4 Zn at 3.15 Å and 4 Ba (2 at 3.49 and 2 at 3.61 Å)"}, "lowest_mixture_of_other_formulas": [{"formula": "BaPt2Zn3", "space_group": "Cmcm", "share_of_atoms": 0.36, "formation_energy_eV_per_atom": -0.664, "structure_is_from": "Alexandria"}, {"formula": "BaPt4Zn9", "space_group": "I4/mcm", "share_of_atoms": 0.28, "formation_energy_eV_per_atom": -0.542, "structure_is_by_analogy": true}, {"formula": "Ba2Au3Zn", "space_group": "Fmmm", "share_of_atoms": 0.24, "formation_energy_eV_per_atom": -0.712, "structure_is_from": "OQMD"}, {"formula": "BaAu2", "space_group": "P6/mmm", "share_of_atoms": 0.12, "formation_energy_eV_per_atom": -0.816, "structure_is_from": "the Materials Project"}], "energy_above_that_mixture_meV_per_atom": 33}, "notes_on_the_results": {"notes": ["No lower state came from starting with parallel spins."]}, "run_times": {"relaxation_and_ground_state": ["The learned potential PET-MAD, first guess at the structure, which DFT may not use (5 atoms): 15 s on 4 vCPUs (AMD EPYC).", "Our DFT code, r²SCAN single point, 5 runs (5 atoms): from 9 s (75 k-points, spin-polarised) to 19 s (864 k-points) on 4 vCPUs (AMD EPYC), summing to 65 s.", "Our DFT code, r²SCAN relaxation (5 atoms, 400 k-points, 5 steps): 19 s on 4 vCPUs (AMD EPYC).", "Our DFT code, r²SCAN relaxation (5 atoms, 864 k-points, 4 steps): 9 s on 16 vCPUs (AMD EPYC).", "Our DFT code, r²SCAN single point with band energies (5 atoms, 400 k-points, bands at 184 k-points): 28 s on 4 vCPUs (AMD EPYC).", "Our DFT code, r²SCAN single point with density of states (5 atoms, 243 k-points, 1,944-point k-mesh for the density of states): 23 s on 4 vCPUs (AMD EPYC).", "Our DFT code, r²SCAN+SOC single point with density of states (5 atoms, 243 k-points, 1,944-point k-mesh for the density of states): 24 s on 16 vCPUs (AMD EPYC).", "Together these used 19 vCPU-minutes."]}}